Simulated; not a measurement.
{"formula": "HgBeTe2", "space_group": "P-4m2", "property": "electronic permittivity and Born charges", "method": {"name": "HSE06 perturbation theory, with the ions held, on the structure from r²SCAN+rVV10", "program": "dft", "known_error": "In our tests of HSE06 on 19 crystals without moments, the electronic permittivity was typically 2% from the measured one, and at worst 35% too low."}, "notes": ["The indices and the reflectance, at normal incidence, hold well below the gap and above the vibrations, and the polarisability is by Clausius and Mossotti's relation. A single permittivity is a mean over directions, and the single index and the reflectance follow from the mean electronic permittivity. The principal indices are listed lowest first, and the birefringence is their spread.", "Tensors have x along a and y in the plane of a and b, and a Born tensor is that of the atom at its site's listed position, with a row for each direction of the field.", "The structure's stability wasn't tested in HSE06.", "The values leave out spin–orbit coupling.", "The remaining notes are on the crystal's structure and ground state.", "Without spin–orbit coupling, a narrow gap in r²SCAN+rVV10 of a compound of Sb, Te, Hg or Tl can be too wide as well as too narrow.", "With spin–orbit coupling a gap in r²SCAN+rVV10 is usually too narrow, so it needn't be nearer the real one than the gap without."], "caution": "Some of these results are doubtful; see the notes after them.", "values": {"electronic_permittivity": 8.83, "refractive_index": 2.97, "principal_refractive_indices": [2.95, 2.95, 3.013], "birefringence": 0.063, "reflectance_below_the_gap": 0.246, "electronic_polarisability_Å3_per_formula_unit": 19.4, "electronic_permittivity_tensor": [[8.7, 0, 0], [0, 8.7, 0], [0, 0, 9.08]], "born_charges_e": [{"site": "Hg", "mean": 2.64, "tensor": [[2.55, 0, 0], [0, 2.55, 0], [0, 0, 2.82]]}, {"site": "Be", "mean": 1.6, "tensor": [[1.74, 0, 0], [0, 1.74, 0], [0, 0, 1.32]]}, {"site": "Te", "mean": -2.12, "tensor": [[-2.2, 0, 0], [0, -2.09, 0], [0, 0, -2.07]]}]}, "structure": {"cell": {"a": 4.238, "c": 6.248}, "sites": [["Hg", "1a", 0, 0, 0], ["Be", "1c", 0.5, 0.5, 0.5], ["Te", "2g", 0, 0.5, 0.2919]], "relaxed_in": "r²SCAN+rVV10", "starting_structure": "a calculated one from the Open Quantum Materials Database"}, "ground_state": {"method": "r²SCAN+rVV10", "program": "dft", "energy_above_hull_meV_per_atom": 52, "magnetic_order": "none"}, "notes_on_the_results": {"notes": ["Those differ slightly, which adds to the error of any difference between the runs, and can by itself fail a check.", "The field's first k-mesh was too coarse, so HSE06's response is from a finer one.", "Where the gap without exact exchange is narrow or closed, as it is here, HSE06's electronic permittivity can be far off."]}, "run_times": {"this_property": ["HSE06 single point (4 atoms, 64 k-points): 9 s on 16 vCPUs (Intel Xeon).", "HSE06 DFPT permittivity and Born charges with their ground state (4 atoms, 64 k-points): 3.7 min on 16 vCPUs (Intel Xeon).", "r²SCAN DFPT permittivity and Born charges with their ground state (4 atoms, 64 k-points): 44 s on 4 vCPUs (Intel Xeon).", "r²SCAN DFPT permittivity and Born charges with their ground state (4 atoms, 192 k-points, 1,296-point k-mesh for the density and further k-points of its own for the field's response): 2.2 min on 4 vCPUs (Intel Xeon).", "HSE06 DFPT permittivity and Born charges with their ground state (4 atoms, 256 k-points, further k-points of its own for the field's response): 4.3 min on 32 vCPUs (Intel Xeon).", "Together these used 3.5 vCPU-hours."]}}